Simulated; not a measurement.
{"formula": "DyCrTeO6", "space_group": "P-31c", "property": "dielectric response", "method": {"name": "r²SCAN+U (U = 1 eV on Cr) finite displacements for the vibrations and the Born charges, by forces and Berry phases, and HSE06 perturbation theory for the electronic permittivity, at 0 K, in its magnetic order and averaged over that order's domains", "program": "our DFT code", "known_error": "In our tests of this method on magnetic insulators in which HSE06 gave a value, most of them with a U, the electronic permittivity was typically 5% from the measured one (12 crystals, whose mean errors reached 10%), and the static one typically 7% (15, many measured at room temperature, whose mean errors reached 21%), but no tested crystal had 4f in the core."}, "notes": ["The indices and the reflectance, at normal incidence, hold well below the gap and above the vibrations, and the polarisability is by Clausius and Mossotti's relation. A single permittivity is a mean over directions, and the single index and the reflectance follow from the mean electronic permittivity. The principal indices are listed lowest first, and the birefringence is their spread.", "Tensors have x along a and y in the plane of a and b, and a Born tensor is that of the atom at its site's listed position, with a row for each direction of the field.", "The listed frequencies are harmonic, at Γ and transverse, with each degenerate set given once. Stability away from Γ wasn't calculated.", "The values leave out spin–orbit coupling.", "The remaining notes are on the crystal's structure and ground state.", "Dy is calculated as trivalent, with its 4f electrons held in the core, so their moment and levels are left out. Its PAW file is pslibrary's, regenerated with an added f projector that was set by agreement with VASP.", "In our tests on oxides, the gap in r²SCAN with a U missed measured ones by 0.5 eV on average, and was about as often too wide as too narrow.", "The ground state's values with spin–orbit coupling are our DFT code's without it, plus the changes that VASP finds in r²SCAN+U, since our DFT code can't add it with our PAW files that hold 4f electrons in the core.", "r²SCAN+U can choose the wrong magnetic order, or give one to a crystal that really has none."], "caution": "Some of these results are doubtful; see the notes after them.", "values": {"static_permittivity": 12.0, "electronic_permittivity": 3.81, "ionic_permittivity": 8.19, "refractive_index": 1.95, "principal_refractive_indices": [1.849, 2.001, 2.001], "birefringence": 0.152, "reflectance_below_the_gap": 0.104, "electronic_polarisability_Å3_per_formula_unit": 12.7, "static_permittivity_tensor": [[12.6, 0, 0], [0, 12.6, 0], [0, 0, 10.9]], "electronic_permittivity_tensor": [[4.0, 0, 0], [0, 4.0, 0], [0, 0, 3.42]], "born_charges_e": [{"site": "Dy", "mean": 4.37, "tensor": [[4.08, -0.13, 0], [0.13, 4.08, 0], [0, 0, 4.94]]}, {"site": "Cr", "mean": 2.93, "tensor": [[3.41, 0, 0], [0, 3.41, 0], [0, 0, 1.99]]}, {"site": "Te", "mean": 5.06, "tensor": [[5.61, 0, 0], [0, 5.61, 0], [0, 0, 3.96]]}, {"site": "O", "mean": -2.06, "tensor": [[-2.31, -0.21, 0.4], [-0.12, -2.05, -0.61], [0.38, -0.72, -1.82]]}], "infrared_active_frequencies_cm-1": [106, 142, 145, 217, 225, 289, 334, 377, 473, 502, 527, 583, 611, 665], "permittivity_that_each_adds": [0.11, 2.31, 1.61, 0.07, 0.07, 0.12, 0.88, 0.0, 1.58, 0.44, 0.32, 0.15, 0.37, 0.16], "other_optical_frequencies_cm-1": [110, 146, 176, 214, 265, 327, 350, 352, 383, 385, 488, 511, 548, 587, 593, 610, 681, 714, 721, 745], "highest_polar_longitudinal_frequency_cm-1": 748}, "structure": {"cell": {"a": 5.119, "c": 9.716}, "sites": [["Dy", "2b", 0, 0, 0], ["Cr", "2c", "1/3", "2/3", 0.25], ["Te", "2d", "2/3", "1/3", 0.25], ["O", "12i", 0.009, 0.3653, 0.6401]], "relaxed_in": "r²SCAN+U (U = 1 eV on Cr)", "starting_structure": "a calculated one from the Materials Project"}, "ground_state": {"method": "r²SCAN+U", "program": "our DFT code", "energy_above_hull_meV_per_atom": 0, "magnetic_order_without_4f_moments": "antiferromagnetic"}, "notes_on_the_results": {"notes": ["Perturbation theory here doesn't take r²SCAN with spin, so the electronic permittivity is HSE06's, on the same structure. The field's k-mesh was a little too coarse. So HSE06's response is corrected by half of the change that PBEsol+U shows from that mesh to a converged one, since HSE06's electronic permittivity changed by about that share in our tests. Uncorrected, the mean electronic permittivity is 3.76.", "Of the 8.19 that the ions add to the mean permittivity, 2.31 comes from the vibration at 142 cm⁻¹ (kinetic energy 62% Dy, 17% Te and 15% O), 1.61 from that at 145 cm⁻¹ (54% Dy and 33% O) and 1.58 from that at 473 cm⁻¹ (82% O and 16% Cr). The lowest vibration that adds 0.1 or more is at 106 cm⁻¹ (99% Dy), and adds 0.11. The polar vibrations' mean frequency, weighted by what each adds and taken over inverse squares, is 191 cm⁻¹.", "The lowest optical vibration's kinetic energy is 99% Dy, and the highest one's 80% O and 12% Te.", "The structure's symmetry forbids piezoelectricity.", "A comparison in PBEsol, with a U of 2.8 eV on Cr, on the crystal relaxed again, gave no result. One of its runs stopped before its end. That relaxation, and any run in PBEsol with phonons or Berry phases, count in this record's times, but not in its values.", "The remaining notes are on the crystal's structure and ground state.", "Learned potentials relaxed some other structures of this formula and put them higher, and DFT didn't calculate them, so one may still be lower."]}, "run_times": {"this_property": ["Our DFT code, r²SCAN+U finite-difference Γ-point phonons with their ground state (36 atoms, 24 k-points, spin-polarised): 58 min on 16 vCPUs (Intel Xeon).", "Our DFT code, r²SCAN+U single point with Berry-phase polarisation, 28 runs (36 atoms, 45 k-points, spin-polarised): 15 s to 2.0 min each on 16 vCPUs, summing to 35 min.", "Our DFT code, HSE06 single point (36 atoms, 6 k-points, spin-polarised): 4.2 min on 16 vCPUs (Intel Xeon).", "Our DFT code, HSE06 DFPT permittivity and Born charges with their ground state (36 atoms, 6 k-points, spin-polarised): 21 min on 32 vCPUs (Intel Xeon).", "Our DFT code, PBEsol+U single point (36 atoms, 24 k-points, spin-polarised): 56 s on 4 vCPUs (AMD EPYC).", "Our DFT code, PBEsol+U single point, 2 runs (36 atoms, 90 k-points, spin-polarised): 70 to 78 s each on 16 vCPUs (Intel Xeon).", "Our DFT code, PBEsol+U single point with band energies, 4 runs (36 atoms, 90 k-points, spin-polarised): from 45 s (bands at 10 k-points) to 97 s (bands at 47 k-points) on 16 vCPUs, summing to 4.7 min.", "Our DFT code, PBEsol+U DFPT permittivity and Born charges with their ground state, 2 runs (36 atoms, spin-polarised): 76 s (6 k-points) and 22 min (45 k-points, 96-point k-mesh for the field's response in a reduced basis) on 16 vCPUs.", "Our DFT code, PBEsol+U relaxation (36 atoms, 24 k-points, spin-polarised, 5 steps): 79 s on 16 vCPUs (AMD EPYC).", "Our DFT code, PBEsol+U DFPT Γ-point phonons, permittivity and Born charges with their ground state, unfinished (36 atoms, 45 k-points, spin-polarised): 1.9 h on 16 vCPUs (Intel Xeon).", "Together these used 75 vCPU-hours."]}}